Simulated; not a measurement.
{"formula": "Ti3Ta2Al3", "space_group": "Immm", "property": "magnetic ground state among collinear orders", "method": {"name": "r²SCAN", "program": "dft", "known_error": "On metals with no moment on V to Ni or in an f shell in our tests, it told rightly whether a magnet has a net moment or is an antiferromagnet in 4 of 7, gave moments to 7 of 18 that have no magnetic order, and made weak magnets' moments several times too large. Its competing phases and elements may have used any of our builds. Put on one zero, their energies agreed within 0.13 meV per atom in nine of ten, but about one magnetic run in fifty ended in another state."}, "notes": ["The moments are spins alone, and a site's is that within a sphere whose radius is about 0.4 of its atom's shortest bond.", "A label such as Ti1 counts that element's sites, in the structure's order.", "The values with spin–orbit coupling rest on a further run, with no atom moved and the spins started along c. All the others leave it out.", "r²SCAN can give a metal moments that are too large, or that the real one lacks, and can choose the wrong order."], "caution": "Some of these results are doubtful; see the notes after them.", "structure": {"cell": {"a": 3.948, "b": 4.041, "c": 16.694}, "sites": [["Ti", "2a", 0, 0, 0], ["Ti", "4j", 0.5, 0, 0.1193], ["Ta", "4i", 0, 0, 0.2461], ["Al", "2c", 0.5, 0.5, 0], ["Al", "4j", 0.5, 0, 0.3754]], "relaxed_in": "r²SCAN", "starting_structure": "a calculated one from the Alexandria database"}, "values": {"magnetic_order": "antiferromagnetic", "kind_of_order_is_decided_in_this_method": false, "net_moment_μB_per_formula_unit": 0.0, "site_moments_μB": {"Ti1": [0.56, -0.56], "Ti2": [0.07, -0.07]}, "with_spin_orbit": {"sizes_of_spin_moments_μB": {"Ti": {"from": 0.07, "to": 0.56}}}, "without_it_on_the_same_k_points": {"sizes_of_spin_moments_μB": {"Ti": {"from": 0.08, "to": 0.56}}}, "list_of_orders": [{"order": "the ground state's order (spins opposed in none of the Ti1–Ti1 pairs at 3.97 Å and all at 4.02 Å)", "energy_meV_per_magnetic_atom": -0.3}, {"order": "parallel spins", "energy_meV_per_magnetic_atom": 0}, {"order": "another order", "energy_meV_per_magnetic_atom": 3.0}]}, "ground_state": {"method": "r²SCAN", "program": "dft", "energy_above_hull_meV_per_atom": 57}, "notes_on_the_results": {"notes": ["By their coarse meshes of k-points, the list's energies can be several meV off.", "The magnetic order is undecided, since the lowest states are too close to rank with confidence. One of them has a net moment of 0.6 μB per formula unit, and the values are for another. Spins are parallel out to 3.95 Å, and opposed in all of the Ti1–Ti1 pairs at 4.04 Å and in all at 5.65 Å. The spins form alternating (011) layers, 3.9 Å apart.", "This is the lowest state found from seven collinear starts. The list's distances and energies, per magnetic atom, are from rougher runs with fewer k-points, on the structure relaxed from parallel spins. With the two compared states relaxed and with the full k-points, this state lies 0.6 meV per magnetic atom below parallel spins. The list leaves out further states, from +11.7 up. The atoms that count as magnetic here are 1/3 of the Ti."]}}